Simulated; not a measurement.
{"formula": "Na3MnIn3O8", "space_group": "R-3m", "property": "relaxed structure and formation energy", "method": {"name": "r²SCAN+U (U = 1.7 eV on Mn)", "program": "dft", "known_error": "On oxides and halides with a U in our tests, it missed measured formation enthalpies by 0.03 eV per atom and volumes by 1% on average. Its competing phases and elements may have used any of our builds. Put on one zero, their energies agreed within 0.13 meV per atom in nine of ten, but about one magnetic run in fifty ended in another state."}, "notes": ["A learned potential took the relaxation's first steps, and DFT finished it. No distortion of lower symmetry was looked for, except any that an order of spins or orbitals brings, so the crystal may be unstable against one.", "The hull is built from a list of measured and predicted phases of these elements, in the same method. Most of those were relaxed by a learned potential and then loosely by DFT, which in a few left the potential's cell as it was.", "The energies of the metals with a U, and of O₂, F₂ and Cl₂, each have a shift that is fitted to measured formation enthalpies.", "A label such as O1 counts that element's sites, in the structure's order.", "The formation energy is relative to bcc Na, Mn's fitted energy, tetragonal In and O₂'s fitted energy.", "Our list of phases has no other structure of this formula, so none was compared.", "Its gap is called direct or indirect in the zone of the magnetic cell, which is twice as large as the crystal's primitive cell and folds its bands.", "In our tests on oxides, the gap in r²SCAN with a U missed measured ones by 0.5 eV on average, and was about as often too wide as too narrow.", "r²SCAN+U can choose the wrong magnetic order, or give one to a crystal that really has none."], "structure": {"cell": {"a": 6.327, "c": 16.351}, "sites": [["Na", "9d", 0.5, 0, 0.5], ["Mn", "3a", 0, 0, 0], ["In", "9e", 0.5, 0, 0], ["O", "6c", 0, 0, 0.2627], ["O", "18h", 0.149, 0.851, 0.0652]], "relaxed_in": "r²SCAN+U (U = 1.7 eV on Mn)", "before_relaxation": {"source": "a calculated one from the Alexandria database", "space_group": "R-3m", "cell": {"a": 6.416, "c": 16.674}, "sites": [["Na", "9d", 0.5, 0, 0.5], ["Mn", "3a", 0, 0, 0], ["In", "9e", 0.5, 0, 0], ["O", "6c", 0, 0, 0.2629], ["O", "18h", 0.1495, 0.8505, 0.0652]]}}, "values": {"formation_energy_eV_per_atom": -1.932, "energy_above_hull_meV_per_atom": 20, "band_gap_eV": 2.59, "gap_is_direct": false, "least_direct_gap_eV": 2.67, "density_g_per_cm3": 5.24, "volume_Å3_per_atom": 12.6, "magnetic_order": "antiferromagnetic", "kind_of_order_is_decided_in_this_method": true, "net_moment_μB_per_formula_unit": 0.0, "dimensions_of_bonding": 3, "is_polar": false, "nearest_neighbours_Å": {"Mn–O": 1.95, "In–O": 2.16, "Na–O": 2.4}, "neighbours": {"Na": "6 O (4 at 2.40 and 2 at 2.41 Å) [NaO₆ octahedron, angles 72 to 108°]", "Mn": "6 O at 1.95 Å [MnO₆ octahedron]", "In": "6 O (2 at 2.16 and 4 at 2.21 Å) [InO₆ octahedron, angles 75 to 105°]", "O1": "3 In at 2.16 Å and 3 Na at 2.41 Å", "O2": "1 Mn at 1.95 Å, 2 In at 2.21 Å and 2 Na at 2.40 Å"}, "shortest_distances_of_other_pairs_Å": {"Na–Na": 3.16, "Mn–In": 3.16, "In–In": 3.16, "Na–Mn": 3.28, "Na–In": 3.28}, "lowest_mixture_of_other_formulas": [{"formula": "NaInO2", "space_group": "R-3m", "share_of_atoms": 0.622, "formation_energy_eV_per_atom": -1.954, "structure_is_from": "the Materials Project"}, {"formula": "Na2Mn3O7", "space_group": "P-1", "share_of_atoms": 0.267, "formation_energy_eV_per_atom": -1.953, "structure_is_from": "the Materials Project"}, {"formula": "In2O3", "space_group": "Ia-3", "share_of_atoms": 0.111, "formation_energy_eV_per_atom": -1.94, "structure_is_from": "the Materials Project"}], "energy_above_that_mixture_meV_per_atom": 20}, "notes_on_the_results": {"notes": ["Through its 6 O, Na shares edges with 4 Na, 2 Mn and 4 In, and corners with 6 In. Through its 6 O, Mn shares edges with 6 Na and 6 In. Through its 6 O, In shares edges with 4 Na, 2 Mn and 4 In, and corners with 6 Na.", "Occupations of the d shells' natural orbitals, out of 1 for each spin, with U = 1.7 eV on Mn: Mn, majority 1.00 × 2, 0.99, 0.52 × 2 and minority 0.32 × 2, 0.10 × 3."]}, "run_times": {"relaxation_and_ground_state": ["The learned potential PET-OMat, first guess at the structure, which DFT may not use (15 atoms): 11 s on 4 vCPUs (AMD EPYC).", "r²SCAN+U single point, 5 runs (spin-polarised): from 12 s (15 atoms, 50 k-points, light settings) to 32 s (15 atoms, 6×6×6 k-mesh) on 4 vCPUs (Intel Xeon), summing to 88 s.", "r²SCAN+U single point, 3 runs (30 atoms, spin-polarised): from 5 s (32 k-points, light settings) to 38 s (108 k-points) on 16 vCPUs, summing to 49 s.", "r²SCAN+U relaxation (15 atoms, 4×4×4 k-mesh, spin-polarised, 6 steps): 11 s on 16 vCPUs (Intel Xeon).", "r²SCAN+U single point (15 atoms, 50 k-points, light settings): 9 s on 4 vCPUs (Intel Xeon).", "r²SCAN+U single point with band energies, 2 runs (30 atoms, 108 k-points, spin-polarised): 32 s (bands at 84 k-points) and 45 s (bands at 37 k-points) on 16 vCPUs.", "Together these used 44 vCPU-minutes."]}}